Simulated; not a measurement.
{"subject": "Diffusion of one Mo adatom on Cu(100) under 3% of biaxial compression", "series": ["Adatoms on Cu(100) under 3% of biaxial compression, in which the adatom changes", "Mo adatoms on Cu(100), under strain, in which the biaxial strain changes"], "substrate": "The cell has Cu₈₀ and one adatom, in 9.77 × 9.77 Å at 90°, and is 22.6 Å high. It was cut from the fcc crystal (a = 3.561 Å in r²SCAN+rVV10), with close-packed rows along x, and its lowest 32 atoms are held. The clean slab was relaxed in each semilocal method, also from one random shake, which found nothing lower by over 0.02 eV. No other reconstruction was tried, whatever the real face does.", "method": {"r²SCAN+rVV10": "Plane-wave PAW in the DFT code, with a cutoff of 450 eV (the middle of a smooth one), 3 × 3 k-points centred on Γ, Gaussian smearing of 0.15 eV extrapolated to zero, and a dipole correction. Spin is collinear, with a free moment. Each site and saddle is converged to 0.03 eV/Å on DFT's own forces, and each saddle's DFT curvature along its path is negative or nearly zero, unless a doubt says otherwise. Forces had an SCF tolerance of 1e-6 eV an atom, which is looser than the default. Each energy had the default, and the program's search for lower electronic states.", "PBEsol": "Converged in the same way at its own lattice constant (+0.1%), with a cutoff of 420 eV. Its points began at r²SCAN+rVV10's, and it had no search of its own for other sites or paths.", "RPBE": "Converged in the same way at its own lattice constant (+3.2%), with a cutoff of 420 eV. Its points began at r²SCAN+rVV10's, and it had no search of its own for other sites or paths.", "search": "The learned potential PET-MAD-S v1.6.0 and then PET-OMat-S v1.0.0, corrected to this case's 13 r²SCAN+rVV10 points, proposed the structures. From 3 unlike places it found 1 site and traced 1 path between sites, and 2 exchanges with one surface atom, of which DFT followed the lowest if it came within about 0.6 eV of the hops. Every energy here is DFT's, but which sites a saddle joins, and the stability of each point in other directions, rest on that corrected potential. An exchange that DFT didn't follow can still end far below the adatom's lowest site.", "left_out": "The energies have no zero-point or thermal part, and no spin–orbit coupling. The cell is neutral, and the surface has no defects but those named."}, "known_errors": ["No measurement on a strained, capped, alloyed or partly covered metal was compared. Against 87 measured barriers on flat faces, mostly of metals, r²SCAN+rVV10's median error is 26% (0.08 eV), more often too high than too low, which misses our mark of 20%. Between cases that share an adatom or a substrate and differ by over 0.1 eV, it has the right order in 169 of 186 pairs, with a mean error of 47% of the mean difference. The measurements have errors too, and those of different laboratories sometimes differ severalfold. On the 67 that all three have, the median errors are 25% in r²SCAN+rVV10, 26% in PBEsol and 19% in RPBE.", "Against 26 measured adsorption energies of metal atoms, nearly all on metals, r²SCAN+rVV10's median error is 26% (0.53 eV; always guessing the measured median gives 15%), and it binds too strongly in 21. That misses our mark of 10%.", "A harder search from other starts, begun on another potential, was made for 24 random cases of this sort. It changed none of 31 barriers by over 0.03 eV, and 2 more had a value in only one of the searches. Rearranged structures are only met by chance, and it met one over 0.1 eV below the usual search's lowest in 1 of those cases. In one its lowest site was 1.6 eV (20%) higher.", "In 15 random cases on flat metals, two more layers with a finer k-mesh and more vacuum changed barriers by a mean of 0.01 eV (2% of their mean size) and at most 0.03 eV, and adsorption energies by a mean of 0.04 eV (1% or less of their mean size) and at most 0.14 eV. In 1 case the larger cell gave no barrier. In one more the two cells' lowest sites were unlike structures, 2.8 eV apart.", "In 11 random cases on flat metals, a wider cell changed barriers by a mean of 0.01 eV (3% of their mean size) and at most 0.07 eV, and adsorption energies by a mean of 0.04 eV (1% of their mean size) and at most 0.11 eV. In one more the two cells' lowest sites were unlike structures, 1.1 eV apart."], "meanings": "An adsorption energy is from the clean slab and the free atom, and is negative where the atom binds. A barrier for hopping is the highest saddle on the lowest route that was found from the adatom's lowest site to a copy of it, less that site's energy. A structure counts as rearranged, and not as a site, if an atom of the slab has left its place, or if the adatom lies over 2 Å below where it would touch the slab from above (by covalent radii).", "energies_eV": {"barrier for hopping, in the easiest direction": {"r²SCAN+rVV10": 0.374, "PBEsol": 0.504, "RPBE": 0.393}, "adsorption energy": {"r²SCAN+rVV10": -2.673, "PBEsol": -3.129, "RPBE": -2.187}}, "agreement_between_methods": ["The barrier for hopping spans 0.130 eV among these 3 methods, or 31% of their mean size.", "The adsorption energy spans 0.942 eV among these 3 methods, or 35% of their mean size.", "They agree on the sign of each energy that more than one of them gives."], "rates_per_second": {"about": "At 25, 100, 250 and 400 °C, for crossing one copy of that saddle from the site that its barrier counts from, by transition-state theory with no tunnelling or recrossing. Every method takes r²SCAN+rVV10's prefactors, which treat the adatom alone, on a held slab, as a quantum harmonic oscillator. The prefactors haven't been checked against measurements, and an error of 0.1 eV in a barrier changes a rate 49-fold at 25 °C and 5.6-fold at 400 °C.", "hopping, in the easiest direction": {"prefactor": "2.5e12, 2.5e12, 2.5e12, 2.5e12 (from vibrations of 2.4, 2.4 and 3.9 THz at the site, and 2.2 and 4.1 THz across the saddle)", "r²SCAN+rVV10": "1.2e6, 2.2e7, 6.2e8, 3.9e9", "PBEsol": "7.5e3, 3.9e5, 3.5e7, 4.2e8", "RPBE": "5.7e5, 1.2e7, 4.1e8, 2.8e9", "fastest_over_slowest": "1.6e2, 57, 18, 9.4"}}, "routes_in_r²SCAN+rVV10": {"barrier for hopping, in the easiest direction": "Routes of this height span the whole plane. On the corrected potential one of them has 1 move, of 2.4 Å, and advances by (0.0, 2.4) Å."}, "sites_and_saddles_in_r²SCAN+rVV10": {"lowest site": {"place": "a fourfold hollow", "nearest_neighbours_A": "4 Cu at 2.61", "height_over_the_clean_slab's_outermost_atom_A": 1.96, "most_displaced_atom_of_the_slab": "Cu, by 0.03 Å", "adatom's_Bader_charge_e": 0.38, "adatom's_Hirshfeld_moment_muB": 4.05, "cell's_moment_muB": 4.52, "change_in_the_work_function_eV": -0.61, "atoms_around_the_adatom_A": "Mo 0.00 0.00 0.00; Cu 1.23 1.23 -1.94; Cu 1.23 -1.24 -1.94; Cu -1.24 1.23 -1.94; Cu -1.24 -1.24 -1.94; Cu 0.00 0.00 -3.78"}, "saddle of the hop": {"energy_over_the_lowest_site_eV": 0.374, "place": "a bridge", "nearest_neighbours_A": "1 Cu at 2.50, 1 Cu at 2.51", "height_over_the_clean_slab's_outermost_atom_A": 2.07, "most_displaced_atom_of_the_slab": "Cu, by 0.10 Å", "adatom's_Bader_charge_e": 0.37, "adatom's_Hirshfeld_moment_muB": 4.35, "cell's_moment_muB": 4.7, "change_in_the_work_function_eV": -0.64, "adatom's_rough_share_of_the_motion_along_the_path": 0.96, "atoms_around_the_adatom_A": "Mo 0.00 0.00 0.00; Cu -1.26 0.00 -2.17; Cu 1.26 0.00 -2.17; Cu -1.21 -2.41 -2.02; Cu 1.22 -2.41 -2.02; Cu -1.21 2.41 -2.02; Cu 1.22 2.41 -2.02; Cu 0.00 -1.23 -3.92; Cu 0.00 1.24 -3.92"}}, "clean_surface": {"work_function_eV": {"r²SCAN+rVV10": 4.7, "PBEsol": 4.73, "RPBE": 4.38}, "top_layer's_d_band_centre_from_the_Fermi_level_eV": {"r²SCAN+rVV10": {"Cu": -2.59}}}, "free_atom": {"moment_muB": {"r²SCAN+rVV10": 6.0, "PBEsol": 6.0, "RPBE": 6.0}}, "run_times": ["r²SCAN+rVV10 relaxation of a bulk metal in the DFT code (1 atoms): 8 s on 8 vCPUs (AMD EPYC).", "r²SCAN+rVV10 relaxation of a clean slab (80 atoms): 342 s on 16 vCPUs (AMD EPYC).", "search for sites and paths on the learned potential PET-MAD-S v1.6.0 (81 atoms): 221 s on 8 vCPUs (Intel Xeon).", "r²SCAN+rVV10 single points that steer the search in the DFT code, 5 runs (81 atoms): 155 to 427 s each on 16 vCPUs (AMD EPYC, Intel Xeon, Intel Xeon 6975P-C, Intel Xeon Platinum 8488C).", "search for sites and paths on the learned potential PET-OMat-S v1.0.0, corrected to the DFT points so far, 3 runs (81 atoms): 168 to 344 s each on 8 vCPUs (AMD EPYC).", "r²SCAN+rVV10 points that settle a minimum, and its search for lower states, in the DFT code (81 atoms): 409 s on 16 vCPUs (AMD EPYC).", "r²SCAN+rVV10 points that settle a saddle, and its search for lower states, in the DFT code (81 atoms): 916 s on 16 vCPUs (Intel Xeon).", "r²SCAN+rVV10 single point of a clean slab, with the search for lower states, in the DFT code (80 atoms): 438 s on 16 vCPUs (AMD EPYC).", "r²SCAN+rVV10 states of a free atom in the DFT code (1 atoms): 25 s on 8 vCPUs (AMD EPYC).", "r²SCAN+rVV10 single points for the adatom's vibrations in the DFT code, 2 runs (81 atoms): 400 to 552 s each on 16 vCPUs (AMD EPYC).", "PBEsol relaxation of a bulk metal in the DFT code (1 atoms): 7 s on 8 vCPUs (AMD EPYC).", "PBEsol relaxation of a clean slab, 2 runs (80 atoms): 25 to 311 s each on 16 vCPUs (AMD EPYC).", "PBEsol single point of a clean slab, with the search for lower states, in the DFT code (80 atoms): 374 s on 16 vCPUs (AMD EPYC).", "PBEsol states of a free atom in the DFT code (1 atoms): 10 s on 8 vCPUs (AMD EPYC).", "PBEsol points that settle a minimum, and its search for lower states, in the DFT code (81 atoms): 326 s on 16 vCPUs (AMD EPYC).", "PBEsol points that settle a saddle, and its search for lower states, in the DFT code (81 atoms): 459 s on 16 vCPUs (Intel Xeon).", "RPBE relaxation of a bulk metal in the DFT code (1 atoms): 6 s on 8 vCPUs (AMD EPYC).", "RPBE relaxation of a clean slab, 2 runs (80 atoms): 24 to 335 s each on 16 vCPUs (AMD EPYC).", "RPBE single point of a clean slab, with the search for lower states, in the DFT code (80 atoms): 317 s on 16 vCPUs (AMD EPYC).", "RPBE states of a free atom in the DFT code (1 atoms): 9 s on 8 vCPUs (AMD EPYC).", "RPBE points that settle a minimum, and its search for lower states, in the DFT code (81 atoms): 496 s on 16 vCPUs (AMD EPYC).", "RPBE points that settle a saddle, and its search for lower states, in the DFT code (81 atoms): 650 s on 16 vCPUs (Intel Xeon)."]}